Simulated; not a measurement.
{"formula": "C11H9N3O4", "space_group": "P2_1/m", "property": "band gap", "method": {"name": "HSE06, without phonons or spin–orbit coupling, but for the values that name the coupling", "program": "dft", "known_error": "In our tests on 150 semiconductors to which it gave 1 to 4 eV, HSE06 missed the measured gap by 0.3 eV on average, and was up to about 1 eV too narrow in ionic ones."}, "notes": ["HSE06's band edges were sought on its k-mesh, at points where the ground state's bands lie at or near their edges, and where its own levels pointed to a narrower gap. So a place that symmetry doesn't fix is usually taken from those bands, and is only rough.", "Coordinates of k are in the reciprocal axes of the conventional cell."], "structure": {"cell": {"a": 9.16, "b": 6.498, "c": 9.49, "beta": 117.5}, "sites": [["C", "2e", 0.0355, 0.25, 0.1592], ["C", "2e", 0.0838, 0.25, 0.028], ["C", "2e", 0.1101, 0.25, 0.4222], ["C", "2e", 0.4225, 0.25, 0.8333], ["C", "2e", 0.8704, 0.25, 0.1258], ["C", "2e", 0.8995, 0.25, 0.5233], ["C", "2e", 0.9447, 0.25, 0.3889], ["C", "4f", 0.4412, 0.5691, 0.2917], ["C", "4f", 0.4689, 0.0651, 0.7916], ["H", "2e", 0.2054, 0.25, 0.5442], ["H", "2e", 0.3488, 0.25, 0.8958], ["H", "2e", 0.6713, 0.25, 0.6063], ["H", "2e", 0.7742, 0.25, 0.004], ["H", "2e", 0.9879, 0.25, 0.7926], ["H", "4f", 0.3965, 0.067, 0.3251], ["H", "4f", 0.4315, 0.5809, 0.8189], ["O", "2e", 0.0206, 0.25, 0.6612], ["O", "2e", 0.2273, 0.25, 0.054], ["O", "2e", 0.7501, 0.25, 0.4886], ["O", "2e", 0.9555, 0.25, 0.8871], ["N", "2e", 0.1562, 0.25, 0.3084], ["N", "2e", 0.6, 0.25, 0.6686], ["N", "2e", 0.8247, 0.25, 0.2397]], "relaxed_in": "r²SCAN+rVV10", "starting_structure": "a measured one from the Crystallography Open Database"}, "values": {"band_gap_eV": 3.92, "gap_type": "indirect", "valence_top_at": "zone-boundary point k = (0.5, 0.5, −0.5)", "conduction_bottom_at": "Γ", "least_direct_gap_eV": 4.07, "least_direct_gap_at": "near k = (0.11, 0, 0.2)", "band_gap_with_spin_orbit_eV": 3.92}, "ground_state": {"method": "r²SCAN+rVV10", "program": "dft", "energy_above_hull_meV_per_atom": 232, "band_gap_eV": 2.72, "magnetic_order": "none"}, "notes_on_the_results": {"notes": ["Spin–orbit coupling doesn't change the gap in r²SCAN on this structure, and so is taken not to change HSE06's.", "The remaining notes are on the crystal's structure and ground state.", "Its volume ends 6% smaller than in the measured structure from which it began. The calculation leaves out thermal and zero-point expansion."]}, "run_times": {"this_property": ["HSE06 single point with band energies (54 atoms, 24 k-points, bands at 7 k-points): 35 s on 32 vCPUs (AMD EPYC).", "r²SCAN single point, 2 runs (54 atoms): 6 s (24 k-points) and 12 s (80 k-points) on 16 vCPUs (AMD EPYC).", "r²SCAN single point with band energies, 3 runs (54 atoms, 24 k-points): from 7 s (bands at 10 k-points) to 18 s (bands at 75 k-points) on 16 vCPUs (AMD EPYC), summing to 41 s.", "r²SCAN+SOC single point with band energies (54 atoms, 24 k-points, with a search for the band edges over many further k-points): 21 s on 16 vCPUs (AMD EPYC).", "Together these used 40 vCPU-minutes.", "Of these, the runs added for a study of the band edges with spin–orbit coupling (methods run: r²SCAN, r²SCAN+SOC) used 21 vCPU-minutes.", "A calculation may also rest on runs that weren't added for it."]}}